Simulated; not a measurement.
{"material": "Ag(111) on Al₂O₃(0001) (corundum structure)", "family": "metal films on oxides and halides", "design": {"metal": "Ag(111)", "substrate": "Al2O3(0001)"}, "interface": "Ag(111) on Al₂O₃(0001) (corundum structure)", "metal_structure": "fcc", "model": "A clean film on a clean face, at 0 K. It is strained to a common cell with at least six of its atoms to a layer, and never to a smaller one or a multiple of that, even where the two lattices match, so it usually meets the face at many different sites. The work of adhesion is the work to part them, or twice the metal's surface energy if that is less. The contact angle follows from it by the Young–Dupré equation.", "method": "r²SCAN+rVV10 with PAW at 450 eV, in the DFT code. The learned potential PET-MAD searched for the face's reconstruction and the film's placing, and DFT relaxed the lowest that it found, with the ceramic's lower half held and the film's outer layers rigid. There is no dipole correction. Each material's crystal and surface energy, and an insulator's band edges, were calculated once beforehand, and aren't among this design's timed runs.", "check_against_measurements": {"summary": "The work of adhesion was compared with published wetting, mostly read at second hand (Harding 1970, Ogino 1973, Li 1992, Gladkikh 2015, and others). Nearly all is of liquid drops, whose works were divided by 0.78, the median ratio of the liquids' measured tensions to the calculated surface energies. On 46 pairs, changes were 0.73 J/m² off, against 0.84 for predicting none, but changes of substrate alone were no better than predicting none, and Fe, Co and Ni on silica came out about 1 J/m² too low. So the least change is supported only for a change of metal. A single contact angle, fitted to all pairs, does better, at 0.60. Pairs that reacted in the laboratory were left out, though some are allowed here, such as Ti on MgO. The angle was not scored, and the height and the barrier are unchecked. Three pairs that were found later, on Y₂O₃ and BaTiO₃, were missed by 0.4 to 0.6 J/m², and leave those figures nearly as they are. Only 16 of the listed crystals were compared, so the rest are unchecked, as are films of Sb, Bi and compounds.", "properties": {"work of adhesion": {"bar": "missed, with an error in a change of 0.73 J/m² where at most 0.45 was allowed, and 73% of signs right where 80% were needed", "least_change_taken_as_resolved": "0.8 J/m²"}}, "failed": {"a work of adhesion's change between two substrates": "an error in a change of 0.68 J/m², against a bar of 0.45 and 0.60 for predicting no change"}}, "work_of_adhesion_J_per_m2": 0.91, "work_to_part_J_per_m2": 0.91, "work_to_part_before_sides_relax_J_per_m2": 1.12, "work_to_part_by_PET_MAD_J_per_m2": 0.55, "given_back_as_sides_relax_J_per_m2": {"film": 0.05, "ceramic": 0.17}, "contact_angle_degrees": 105, "metal_surface_energy_J_per_m2": 1.24, "ceramic_surface_energy_mean_of_both_faces_J_per_m2": 2.13, "first_layer_above_highest_ceramic_atom_angstrom": 2.3, "first_layer_to_nearest_ceramic_atom": {"Ag–Al": {"least_angstrom": 2.59, "mean_angstrom": 2.91, "film_atoms": 19, "film_atoms_near_the_least": 12, "near_means_within_angstrom": 0.35}, "Ag–O": {"least_angstrom": 2.65, "mean_angstrom": 2.88, "film_atoms": 19, "film_atoms_near_the_least": 12, "near_means_within_angstrom": 0.35}}, "in_the_top_angstrom_of_a_cell_of_the_bare_face": "1 Al and 3 O", "area_angstrom2": 136.9, "film_principal_strains": [0.0009, 0.0009], "angle_as_laid_between_film_shortest_in_plane_bond_and_face_shortest_repeat_degrees": 17.5, "k_mesh": [3, 3, 1], "electron_barrier_with_HSE06_edges_eV": 5.3, "ceramic_HSE06_gap_on_its_mesh_eV": 8.16, "barrier_range_over_the_middle_atoms_eV": 0.18, "barrier_definition": "The bulk's HSE06 conduction edge, lined up on the electrostatic potential at the slab's middle atoms, less the slab's r²SCAN+rVV10 Fermi level. The range is the span of those atoms' line-ups. That span is between single sites of a thin, relaxed slab, and isn't the mean's error. In 173 test designs the innermost atoms alone moved the mean by at most about 0.25 eV.", "bulk_HSE06_and_r2SCAN_edges_seconds_on_16_CPUs": 27, "structure_relaxed_by_PET_MAD": {"cell_angstrom": [[-11.88, 4.115, 0.0], [2.376, -12.346, 0.0], [0.0, 0.0, 27.547]], "elements": ["Al", "Al", "Al", "Al", "Al", "Al", "Al", "O", "O", "O", "O", "O", "O", "O", "O", "O", "O", "O", "O", "O", "O", "O", "O", "O", "O", "O", "O", "O", "Al", "Al", "Al", "Al", "Al", "Al", "Al", "Al", "Al", "Al", "Al", "Al", "Al", "Al", "O", "O", "O", "O", "O", "O", "O", "O", "O", "O", "O", "O", "O", "O", "O", "O", "O", "O", "O", "O", "O", "Al", "Al", "Al", "Al", "Al", "Al", "Al", "Al", "Al", "Al", "Al", "Al", "Al", "Al", "O", "O", "O", "O", "O", "O", "O", "O", "O", "O", "O", "O", "O", "O", "O", "O", "O", "O", "O", "O", "O", "Al", "Al", "Al", "Al", "Al", "Al", "Al", "Al", "Al", "Al", "Al", "Al", "Al", "Al", "O", "O", "O", "O", "O", "O", "O", "O", "O", "O", "O", "O", "O", "O", "O", "O", "O", "O", "O", "O", "O", "Al", "Al", "Al", "Al", "Al", "Al", "Al", "Ag", "Ag", "Ag", "Ag", "Ag", "Ag", "Ag", "Ag", "Ag", "Ag", "Ag", "Ag", "Ag", "Ag", "Ag", "Ag", "Ag", "Ag", "Ag", "Ag", "Ag", "Ag", "Ag", "Ag", "Ag", "Ag", "Ag", "Ag", "Ag", "Ag", "Ag", "Ag", "Ag", "Ag", "Ag", "Ag", "Ag", "Ag", "Ag", "Ag", "Ag", "Ag", "Ag", "Ag", "Ag", "Ag", "Ag", "Ag", "Ag", "Ag", "Ag", "Ag", "Ag", "Ag", "Ag", "Ag", "Ag", "Ag", "Ag", "Ag", "Ag", "Ag", "Ag", "Ag", "Ag", "Ag", "Ag", "Ag", "Ag", "Ag", "Ag", "Ag", "Ag", "Ag", "Ag", "Ag"], "positions_angstrom": [[-4.754, -5.49, 5.5], [-7.13, -1.374, 5.5], [-9.506, 2.741, 5.5], [-0.002, -5.49, 5.5], [-2.378, -1.374, 5.5], [-2.378, -9.605, 5.5], [-9.506, -5.49, 5.5], [-0.876, -6.924, 5.658], [-3.252, -2.809, 5.658], [-5.628, 1.307, 5.658], [-8.004, -2.809, 5.658], [-10.38, 1.307, 5.658], [1.5, -11.04, 5.658], [-5.628, -6.924, 5.658], [-3.074, -5.529, 5.659], [-5.45, -1.413, 5.659], [-7.826, 2.702, 5.659], [-10.203, -1.413, 5.659], [-0.698, -1.413, 5.659], [-0.698, -9.644, 5.659], [-7.826, -5.529, 5.659], [-3.183, -8.13, 5.658], [-5.559, -4.015, 5.658], [-7.935, 0.101, 5.658], [-10.311, -4.015, 5.658], [-0.807, -4.015, 5.658], [-3.183, 0.101, 5.658], [-7.935, -8.13, 5.658], [-4.754, -8.233, 6.536], [-7.13, -4.117, 6.536], [-9.506, -0.002, 6.536], [-0.002, -8.233, 6.536], [-2.378, -4.117, 6.536], [-4.754, -0.002, 6.536], [-0.002, -0.002, 6.536], [-2.378, -6.861, 6.803], [-4.754, -2.745, 6.803], [-7.13, 1.37, 6.803], [-9.506, -2.745, 6.803], [-0.002, -2.745, 6.803], [-0.002, -10.976, 6.803], [-7.13, -6.861, 6.803], [-1.479, -8.235, 7.804], [-3.855, -4.12, 7.804], [-6.231, -0.004, 7.804], [-8.607, -4.12, 7.804], [-10.983, -0.004, 7.804], [-1.479, -0.004, 7.804], [-6.231, -8.235, 7.804], [-6.387, -5.394, 7.804], [-8.763, -1.279, 7.804], [-11.139, 2.836, 7.804], [-1.635, -5.394, 7.804], [-4.011, -1.279, 7.804], [-4.011, -9.51, 7.804], [0.742, -9.51, 7.804], [-4.017, -6.95, 7.804], [-6.394, -2.835, 7.804], [-8.77, 1.281, 7.804], [0.735, -6.95, 7.804], [-1.641, -2.835, 7.804], [-4.017, 1.281, 7.804], [-8.77, -6.95, 7.804], [-4.752, -5.487, 8.661], [-7.128, -1.372, 8.661], [-9.504, 2.744, 8.661], [-0.0, -5.487, 8.661], [-2.376, -1.372, 8.661], [-2.376, -9.603, 8.661], [-9.504, -5.487, 8.661], [-4.752, -8.231, 9.15], [-7.129, -4.116, 9.149], [-9.505, -0.001, 9.15], [-0.001, -8.231, 9.152], [-2.376, -4.116, 9.149], [-4.753, 0.0, 9.149], [-0.002, 0.001, 9.15], [-3.276, -5.494, 9.99], [-5.657, -1.376, 9.984], [-8.032, 2.738, 9.984], [-10.403, -1.383, 9.993], [-0.902, -1.374, 9.991], [-0.903, -9.604, 10.0], [-8.034, -5.492, 9.987], [-5.485, -4.212, 9.986], [-7.864, -0.096, 9.991], [-7.861, -8.326, 9.985], [-0.732, -4.21, 9.986], [-3.11, -0.089, 9.991], [-3.106, -8.317, 9.992], [-10.24, -4.21, 10.001], [-5.492, -6.763, 9.991], [-7.873, -2.649, 9.992], [-10.245, 1.471, 9.986], [-0.738, -6.763, 10.0], [-3.115, -2.645, 9.986], [-5.492, 1.472, 9.985], [1.627, -10.876, 9.992], [-2.377, -6.852, 10.986], [-4.752, -2.744, 10.977], [-7.129, 1.376, 10.971], [-9.5, -2.747, 10.987], [0.005, -2.743, 10.974], [-0.007, -10.976, 10.987], [-7.134, -6.863, 10.972], [-4.755, -5.486, 11.251], [-7.125, -1.372, 11.251], [-9.504, 2.744, 11.25], [0.006, -5.485, 11.254], [-2.377, -1.372, 11.25], [-2.382, -9.598, 11.254], [-9.509, -5.494, 11.256], [-3.886, -6.792, 12.157], [-6.26, -2.697, 12.127], [-8.634, 1.425, 12.141], [0.872, -6.803, 12.163], [-1.499, -2.683, 12.139], [-1.523, -10.916, 12.151], [-8.642, -6.814, 12.124], [-1.674, -8.185, 12.16], [-4.039, -4.074, 12.129], [-6.427, 0.044, 12.135], [-8.797, -4.089, 12.154], [0.718, -4.074, 12.122], [-1.682, 0.036, 12.156], [-6.422, -8.191, 12.14], [-1.566, -5.571, 12.149], [-3.956, -1.463, 12.127], [-3.96, -9.687, 12.122], [-8.692, -1.471, 12.16], [-11.08, 2.652, 12.142], [0.794, -9.698, 12.159], [-6.331, -5.59, 12.14], [-4.753, -8.229, 12.563], [-7.123, -4.119, 12.55], [-9.502, -0.0, 12.564], [-0.003, -8.229, 12.568], [-2.374, -4.107, 12.546], [-4.758, -0.005, 12.55], [-0.004, -0.0, 12.565], [-17.835, 0.261, 15.03], [-10.828, -2.772, 14.861], [-8.671, -4.722, 14.905], [-6.565, -6.684, 14.76], [-15.697, -1.75, 14.83], [-13.565, -3.715, 14.858], [-11.38, -5.616, 14.888], [-9.288, -7.587, 15.106], [-7.178, -9.512, 14.855], [-5.037, -11.443, 14.76], [-16.323, -4.533, 15.125], [-14.159, -6.498, 14.909], [-12.011, -8.439, 14.821], [-9.926, -10.409, 14.778], [-10.17, 0.025, 15.104], [-8.068, -1.894, 14.822], [-14.776, -9.28, 15.041], [-15.073, 1.071, 14.997], [-12.958, -0.868, 14.931], [-18.316, 1.823, 17.341], [-11.318, -1.233, 17.339], [-9.18, -3.144, 17.269], [-7.071, -5.135, 17.298], [-16.174, -0.138, 17.33], [-14.069, -2.099, 17.277], [-11.926, -4.026, 17.255], [-9.807, -5.955, 17.339], [-7.627, -7.927, 17.32], [-5.574, -9.919, 17.326], [-16.814, -2.908, 17.321], [-14.648, -4.901, 17.342], [-12.534, -6.854, 17.274], [-10.451, -8.816, 17.314], [-8.326, -10.708, 17.321], [-8.516, -0.358, 17.311], [-15.315, -7.678, 17.305], [-13.166, -9.657, 17.334], [-13.403, 0.732, 17.295], [-6.924, -0.71, 19.694], [-11.801, 0.373, 19.694], [-9.675, -1.576, 19.694], [-7.549, -3.526, 19.694], [-16.678, 1.456, 19.694], [-14.552, -0.494, 19.694], [-12.426, -2.443, 19.694], [-10.3, -4.392, 19.694], [-8.174, -6.342, 19.694], [-6.048, -8.291, 19.694], [-17.304, -1.36, 19.694], [-15.178, -3.309, 19.694], [-13.052, -5.259, 19.694], [-10.926, -7.208, 19.694], [-8.8, -9.158, 19.694], [-6.674, -11.107, 19.694], [-15.803, -6.125, 19.694], [-13.677, -8.075, 19.694], [-11.551, -10.024, 19.694], [-17.804, 0.229, 22.047], [-10.801, -2.804, 22.047], [-8.675, -4.753, 22.047], [-6.549, -6.703, 22.047], [-15.678, -1.721, 22.047], [-13.552, -3.67, 22.047], [-11.426, -5.62, 22.047], [-9.3, -7.569, 22.047], [-7.174, -9.518, 22.047], [-5.048, -11.468, 22.047], [-16.303, -4.537, 22.047], [-14.177, -6.486, 22.047], [-12.051, -8.436, 22.047], [-9.925, -10.385, 22.047], [-10.175, 0.012, 22.047], [-8.049, -1.938, 22.047], [-14.802, -9.302, 22.047], [-15.052, 1.095, 22.047], [-12.926, -0.854, 22.047]]}, "structure_relaxed_by_DFT": {"cell_angstrom": [[-11.88, 4.115, 0.0], [2.376, -12.346, 0.0], [0.0, 0.0, 27.547]], "elements": ["Al", "Al", "Al", "Al", "Al", "Al", "Al", "O", "O", "O", "O", "O", "O", "O", "O", "O", "O", "O", "O", "O", "O", "O", "O", "O", "O", "O", "O", "O", "Al", "Al", "Al", "Al", "Al", "Al", "Al", "Al", "Al", "Al", "Al", "Al", "Al", "Al", "O", "O", "O", "O", "O", "O", "O", "O", "O", "O", "O", "O", "O", "O", "O", "O", "O", "O", "O", "O", "O", "Al", "Al", "Al", "Al", "Al", "Al", "Al", "Al", "Al", "Al", "Al", "Al", "Al", "Al", "O", "O", "O", "O", "O", "O", "O", "O", "O", "O", "O", "O", "O", "O", "O", "O", "O", "O", "O", "O", "O", "Al", "Al", "Al", "Al", "Al", "Al", "Al", "Al", "Al", "Al", "Al", "Al", "Al", "Al", "O", "O", "O", "O", "O", "O", "O", "O", "O", "O", "O", "O", "O", "O", "O", "O", "O", "O", "O", "O", "O", "Al", "Al", "Al", "Al", "Al", "Al", "Al", "Ag", "Ag", "Ag", "Ag", "Ag", "Ag", "Ag", "Ag", "Ag", "Ag", "Ag", "Ag", "Ag", "Ag", "Ag", "Ag", "Ag", "Ag", "Ag", "Ag", "Ag", "Ag", "Ag", "Ag", "Ag", "Ag", "Ag", "Ag", "Ag", "Ag", "Ag", "Ag", "Ag", "Ag", "Ag", "Ag", "Ag", "Ag", "Ag", "Ag", "Ag", "Ag", "Ag", "Ag", "Ag", "Ag", "Ag", "Ag", "Ag", "Ag", "Ag", "Ag", "Ag", "Ag", "Ag", "Ag", "Ag", "Ag", "Ag", "Ag", "Ag", "Ag", "Ag", "Ag", "Ag", "Ag", "Ag", "Ag", "Ag", "Ag", "Ag", "Ag", "Ag", "Ag", "Ag", "Ag"], "positions_angstrom": [[-4.754, -5.49, 5.5], [-7.13, -1.374, 5.5], [-9.506, 2.741, 5.5], [-0.002, -5.49, 5.5], [-2.378, -1.374, 5.5], [-2.378, -9.605, 5.5], [-9.506, -5.49, 5.5], [-0.876, -6.924, 5.658], [-3.252, -2.809, 5.658], [-5.628, 1.307, 5.658], [-8.004, -2.809, 5.658], [-10.38, 1.307, 5.658], [1.5, -11.04, 5.658], [-5.628, -6.924, 5.658], [-3.074, -5.529, 5.659], [-5.45, -1.413, 5.659], [-7.826, 2.702, 5.659], [-10.203, -1.413, 5.659], [-0.698, -1.413, 5.659], [-0.698, -9.644, 5.659], [-7.826, -5.529, 5.659], [-3.183, -8.13, 5.658], [-5.559, -4.015, 5.658], [-7.935, 0.101, 5.658], [-10.311, -4.015, 5.658], [-0.807, -4.015, 5.658], [-3.183, 0.101, 5.658], [-7.935, -8.13, 5.658], [-4.754, -8.233, 6.536], [-7.13, -4.117, 6.536], [-9.506, -0.002, 6.536], [-0.002, -8.233, 6.536], [-2.378, -4.117, 6.536], [-4.754, -0.002, 6.536], [-0.002, -0.002, 6.536], [-2.378, -6.861, 6.803], [-4.754, -2.745, 6.803], [-7.13, 1.37, 6.803], [-9.506, -2.745, 6.803], [-0.002, -2.745, 6.803], [-0.002, -10.976, 6.803], [-7.13, -6.861, 6.803], [-1.479, -8.235, 7.804], [-3.855, -4.12, 7.804], [-6.231, -0.004, 7.804], [-8.607, -4.12, 7.804], [-10.983, -0.004, 7.804], [-1.479, -0.004, 7.804], [-6.231, -8.235, 7.804], [-6.387, -5.394, 7.804], [-8.763, -1.279, 7.804], [-11.139, 2.836, 7.804], [-1.635, -5.394, 7.804], [-4.011, -1.279, 7.804], [-4.011, -9.51, 7.804], [0.742, -9.51, 7.804], [-4.017, -6.95, 7.804], [-6.394, -2.835, 7.804], [-8.77, 1.281, 7.804], [0.735, -6.95, 7.804], [-1.641, -2.835, 7.804], [-4.017, 1.281, 7.804], [-8.77, -6.95, 7.804], [-4.752, -5.487, 8.661], [-7.128, -1.372, 8.661], [-9.504, 2.744, 8.661], [0.0, -5.487, 8.661], [-2.376, -1.372, 8.661], [-2.376, -9.603, 8.661], [-9.504, -5.487, 8.661], [-4.752, -8.23, 9.129], [-7.129, -4.117, 9.13], [-9.504, -0.002, 9.129], [-0.0, -8.231, 9.131], [-2.376, -4.115, 9.13], [-4.753, -0.0, 9.13], [-0.002, -0.0, 9.129], [-3.277, -5.491, 9.986], [-5.657, -1.375, 9.983], [-8.032, 2.741, 9.982], [-10.4, -1.381, 9.992], [-0.903, -1.372, 9.991], [-0.904, -9.601, 9.995], [-8.034, -5.492, 9.985], [-5.488, -4.213, 9.985], [-7.866, -0.097, 9.99], [-7.863, -8.328, 9.982], [-0.731, -4.21, 9.984], [-3.111, -0.091, 9.987], [-3.109, -8.317, 9.99], [-10.242, -4.212, 9.996], [-5.49, -6.764, 9.99], [-7.871, -2.65, 9.988], [-10.242, 1.469, 9.983], [-0.735, -6.763, 9.996], [-3.113, -2.646, 9.985], [-5.492, 1.472, 9.982], [1.628, -10.88, 9.99], [-2.376, -6.848, 10.97], [-4.752, -2.744, 10.97], [-7.127, 1.376, 10.961], [-9.497, -2.751, 10.971], [0.004, -2.746, 10.963], [-0.01, -10.977, 10.971], [-7.134, -6.864, 10.962], [-4.755, -5.483, 11.239], [-7.121, -1.374, 11.239], [-9.504, 2.742, 11.236], [0.008, -5.483, 11.244], [-2.381, -1.376, 11.24], [-2.384, -9.596, 11.243], [-9.507, -5.498, 11.245], [-3.882, -6.786, 12.149], [-6.26, -2.698, 12.121], [-8.63, 1.428, 12.131], [0.877, -6.802, 12.148], [-1.498, -2.682, 12.137], [-1.522, -10.913, 12.138], [-8.642, -6.817, 12.121], [-1.677, -8.182, 12.145], [-4.04, -4.075, 12.122], [-6.429, 0.043, 12.132], [-8.798, -4.093, 12.142], [0.719, -4.076, 12.12], [-1.689, 0.033, 12.151], [-6.427, -8.193, 12.132], [-1.565, -5.57, 12.136], [-3.956, -1.463, 12.122], [-3.958, -9.688, 12.12], [-8.687, -1.479, 12.153], [-11.077, 2.646, 12.132], [0.794, -9.702, 12.143], [-6.329, -5.595, 12.138], [-4.755, -8.223, 12.519], [-7.123, -4.122, 12.529], [-9.494, -0.003, 12.519], [-0.002, -8.23, 12.518], [-2.375, -4.107, 12.532], [-4.758, -0.002, 12.531], [-0.008, -0.009, 12.521], [-17.815, 0.257, 14.938], [-10.829, -2.777, 14.795], [-8.664, -4.726, 14.828], [-6.542, -6.691, 14.684], [-15.684, -1.755, 14.732], [-13.566, -3.719, 14.79], [-11.382, -5.617, 14.824], [-9.278, -7.557, 15.024], [-7.175, -9.51, 14.76], [-5.054, -11.461, 14.693], [-16.305, -4.555, 15.048], [-14.163, -6.512, 14.822], [-12.016, -8.432, 14.725], [-9.926, -10.389, 14.704], [-10.198, 0.022, 15.026], [-8.075, -1.906, 14.723], [-14.785, -9.299, 14.95], [-15.067, 1.077, 14.914], [-12.952, -0.863, 14.854], [-18.316, 1.824, 17.212], [-11.325, -1.236, 17.224], [-9.179, -3.14, 17.155], [-7.069, -5.142, 17.171], [-16.176, -0.14, 17.204], [-14.074, -2.103, 17.16], [-11.927, -4.027, 17.142], [-9.804, -5.95, 17.224], [-7.621, -7.93, 17.196], [-5.581, -9.923, 17.203], [-16.812, -2.902, 17.189], [-14.642, -4.91, 17.223], [-12.531, -6.86, 17.158], [-10.457, -8.818, 17.181], [-8.324, -10.701, 17.198], [-8.512, -0.363, 17.179], [-15.321, -7.677, 17.177], [-13.164, -9.661, 17.206], [-13.396, 0.735, 17.175], [-6.925, -0.709, 19.528], [-11.802, 0.374, 19.528], [-9.676, -1.576, 19.528], [-7.55, -3.525, 19.528], [-16.679, 1.457, 19.528], [-14.553, -0.493, 19.528], [-12.427, -2.442, 19.528], [-10.301, -4.392, 19.528], [-8.175, -6.341, 19.528], [-6.049, -8.29, 19.528], [-17.304, -1.359, 19.528], [-15.178, -3.309, 19.528], [-13.052, -5.258, 19.528], [-10.927, -7.208, 19.528], [-8.801, -9.157, 19.528], [-6.675, -11.106, 19.528], [-15.804, -6.124, 19.528], [-13.678, -8.074, 19.528], [-11.552, -10.023, 19.528], [-17.805, 0.229, 21.881], [-10.802, -2.803, 21.881], [-8.676, -4.753, 21.881], [-6.55, -6.702, 21.881], [-15.679, -1.72, 21.881], [-13.553, -3.67, 21.881], [-11.427, -5.619, 21.881], [-9.301, -7.568, 21.881], [-7.175, -9.518, 21.881], [-5.049, -11.467, 21.881], [-16.304, -4.536, 21.881], [-14.178, -6.485, 21.881], [-12.052, -8.435, 21.881], [-9.926, -10.384, 21.881], [-10.176, 0.013, 21.881], [-8.05, -1.937, 21.881], [-14.803, -9.301, 21.881], [-15.053, 1.096, 21.881], [-12.927, -0.854, 21.881]]}, "notes_on_the_results": {"warnings": ["The ceramic's top, from which the height is taken, is at its highest Al, and 0.25 Å above the bare face's. Of the atoms in its outer 1 Å, 7 of 7 Al have risen by 0.24 to 0.25 Å. The rest have kept their heights within 0.1 Å."]}, "run_times": ["search of a film's placings with PET-MAD (216 atoms): 70 s on 16 vCPUs (Intel Xeon).", "r²SCAN+rVV10 relaxation of a slab, 5 runs (76 to 216 atoms): 104 to 860 s each on 16 vCPUs (AMD EPYC, Intel Xeon).", "r²SCAN+rVV10 levels of a slab (216 atoms): 237 s on 16 vCPUs (AMD EPYC)."]}